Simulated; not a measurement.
{"formula": "AgNb(PO4)2", "space_group": "C2/m", "property": "point defect", "of": {"defect": "N on O's site", "site": ["O", "8j", 0.076, 0.2647, 0.6672]}, "method": {"name": "HSE06 supercell at one k-point, with the atoms held where r²SCAN left them after a search in PBEsol, and corrected for its size", "program": "VASP 6.6.1, with our DFT code for the band gap and the permittivities, and pydefect 0.10.1 for the correction", "known_error": "Only two deep acceptors' levels were checked, which were 0.06 and 0.13 eV deeper than measured; it binds localised holes less deeply than our study in r²SCAN, by up to 2 eV in the widest gaps."}, "notes": ["Only the nearest neighbours are listed, so longer bonds may be left out.", "In such a compound of Nb, HSE06's gap may be too wide as well as too narrow, and the levels' depths err with it.", "The remaining notes are on the crystal's structure and ground state.", "r²SCAN puts Cu's and Ag's filled d levels too high, so such a compound's gap is typically 0.8 to 1.5 eV too narrow, and can close."], "values": {"host_band_gap_eV": 2.99, "stable_charges": [0, -1], "further_charges_may_be_stable": true, "transition_levels": [{"charges": "0/-1", "above_valence_band_eV": 0.65, "below_conduction_band_eV": 2.35}]}, "structure": {"cell": {"a": 8.635, "b": 5.275, "c": 8.038, "beta": 98.95}, "sites": [["Ag", "2a", 0, 0, 0], ["Nb", "2c", 0, 0, 0.5], ["P", "4i", 0.3177, 0, 0.2892], ["O", "4i", 0.1997, 0, 0.4176], ["O", "4i", 0.2401, 0, 0.1112], ["O", "8j", 0.076, 0.2647, 0.6672]], "relaxed_in": "r²SCAN", "starting_structure": "a calculated one from the Alexandria database"}, "ground_state": {"method": "r²SCAN", "program": "our DFT code", "energy_above_hull_meV_per_atom": 16, "magnetic_order": "none"}, "notes_on_the_results": {"notes": ["Charges from +1 to −1 were calculated, in a supercell of 48 atoms whose images lie 9.6 Å apart. There, at one mean-value k-point, away from Γ, VASP relaxed 13 defect structures with PBEsol, and then, with r²SCAN, the best at each charge that the defect held. A relaxation stops, often at its first step in the second functional, once it is predicted to gain under 4 meV more in the first or 8 meV in the second, and that gain is counted. One that runs out of steps may have up to 50 meV left. The size correction (after Kumagai and Oba) uses a static permittivity of 7.0 to 11.9 by axis. Of two sites it is on the one that is lowest at a charge of −1, by 0.01 eV in PBEsol. Its other charges were started only there, and on another site its levels may differ.", "VASP then ran HSE06 on three of the defect's structures and on the perfect cell, with the atoms held. Those are the states that were stable in r²SCAN or might become so, and the hybrid hasn't tested any other charge. The valence-band top is the perfect cell's highest level, moved by r²SCAN's step from its k-point to the true top, and the gap of 3.0 eV is HSE06's by our DFT code.", "As the Fermi level rises through the gap, the defect's charge goes from 0 to −1. (0/−1) lies 0.65 eV above the valence-band top and 2.35 eV below the conduction-band bottom. No positive state was found to be stable in the gap (but no starting structure put a second hole into the first one's distortion).", "Counting from the valence-band top, the study from r²SCAN's energies, in the same gap, has (0/−1) at 1.16 eV. That study's energy at a charge of 0 isn't plain r²SCAN's, whose self-interaction tends to spread a carrier. The trapped hole's energy is taken from its orbital, as calculated in the same structure without that carrier.", "At a charge of −1, it has 1 P at 1.60 Å and 1 Nb at 1.87 Å, where O had 1 P at 1.55 Å and 1 Nb at 1.98 Å. At a charge of 0, with one unpaired electron and 63% of the atoms' spin on one Ag and one N, it has 1 P at 1.61 Å, 1 Nb at 1.96 Å and 1 Ag at 2.21 Å, where O had 1 P at 1.55 Å and 1 Nb at 1.98 Å, and one Ag atom has moved 1.1 Å towards the defect's site.", "With self-interaction taken out, the study in r²SCAN traps a hole 1.16 eV from the valence-band top, at a charge of 0. Methods can differ by half an eV or more on such a carrier, even on one structure.", "At a charge of +1 at least one starting structure didn't settle, or rearranged the whole cell, and is left out. It didn't settle on every site, so a lower one may have been missed. At a charge of +1, r²SCAN's own state would be stable. It is left out, since this method can't put a further hole's energy on the same footing as the trapped first one's, so the defect may well turn positive."]}, "run_times": {"this_property": ["Our DFT code, r²SCAN single point (12 atoms, 63 k-points): 8 s on 4 vCPUs (Intel Xeon).", "Our DFT code, HSE06 single point with band energies (12 atoms, 63 k-points, bands at 5 k-points): 1.8 min on 16 vCPUs (Intel Xeon).", "Our DFT code, r²SCAN single point with band energies (12 atoms, 108 k-points, bands at 4 k-points): 8 s on 4 vCPUs (Intel Xeon).", "Our DFT code, r²SCAN DFPT Γ-point phonons, permittivity and Born charges with their ground state (12 atoms, 96 k-points, further k-points of its own for the field's response): 28 s on 16 vCPUs (AMD EPYC).", "pydefect, finite-size charge corrections, 26 runs: 1 to 4 s each on 4 vCPUs, summing to 53 s.", "Its runs, timed or not, include those on the perfect crystal, and the semilocal search for the defect's structures."]}}